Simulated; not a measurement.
{"formula": "Sr8PtSi2O14", "space_group": "C2", "property": "point defect", "of": {"defect": "F on O's site", "site": ["O", "4c", 0.0383, 0.5033, 0.7598]}, "method": {"name": "r²SCAN supercell at one k-point, searched from several starting structures in PBEsol, corrected for its size, and set against HSE06's band edges", "program": "VASP 6.6.1, with our DFT code for the band edges and the permittivity, and pydefect 0.10.1 for the correction", "known_error": "Twenty donors' levels were 0.15 eV from measured ones on average, but the seven deeper than 0.1 eV were 0.4 off and the worst 1.4; formation energies were 0.5 eV off for Schottky and Frenkel pairs, nearly all in halides, and a like calculation of neutral oxygen vacancies was 0.8 eV off."}, "notes": ["The band edges are HSE06's, by our DFT code, 4.0 eV apart. Aligned by the mean electrostatic potential, HSE06's valence-band top lies 0.89 eV below r²SCAN's, and its conduction-band bottom 0.47 eV above r²SCAN's, whose gap is 2.67 eV with the supercell's settings. These values leave out spin–orbit coupling, which narrows the ground state's gap by 0.10 eV. Unless it is said below, a deep level stays put while those edges move, so its depth changes by that edge's shift.", "Only the nearest neighbours are listed, so longer bonds may be left out.", "The remaining notes are on the crystal's structure and ground state.", "In our tests on compounds of Rh, Ir, Pd, Pt or Au with oxygen or a halogen, the gap in r²SCAN was typically 30 to 50% narrower than HSE06's, which may itself be too wide."], "caution": "Some of these results are doubtful; see the notes after them.", "values": {"stable_charges": null, "transition_levels": null, "formation_energy_with_fermi_level_at_valence_band_top_eV": null, "formation_energy_with_fermi_level_in_mid_gap_eV": null}, "structure": {"cell": {"a": 18.93, "b": 5.729, "c": 7.183, "beta": 110.54}, "sites": [["Sr", "4c", 0.0225, 0, 0.8007], ["Sr", "4c", 0.0924, 0.4808, 0.4596], ["Sr", "4c", 0.167, 0.5014, 0.9956], ["Sr", "4c", 0.1852, 0.9958, 0.292], ["Pt", "2a", 0, 0.5003, 0], ["Si", "4c", 0.1712, 0.9787, 0.7063], ["O", "4c", 0.0383, 0.5033, 0.7598], ["O", "4c", 0.0802, 0.261, 0.1414], ["O", "4c", 0.0799, 0.7381, 0.1406], ["O", "4c", 0.0874, 0.0205, 0.541], ["O", "4c", 0.1737, 0.0283, 0.9315], ["O", "4c", 0.1974, 0.7086, 0.6965], ["O", "4c", 0.2302, 0.1551, 0.6565]], "relaxed_in": "r²SCAN", "starting_structure": "a calculated one from the Materials Project"}, "ground_state": {"method": "r²SCAN", "program": "our DFT code", "energy_above_hull_meV_per_atom": 3, "magnetic_order": "none"}, "notes_on_the_results": {"notes": ["Charges from +1 to −1 were calculated, in a supercell of 100 atoms whose images lie 10.1 Å apart. There, at one mean-value k-point, away from Γ, VASP relaxed 14 defect structures with PBEsol, and then, with r²SCAN, the best at each charge that the defect held. A relaxation stops, often at its first step in the second functional, once it is predicted to gain under 4 meV more in the first or 8 meV in the second, and that gain is counted. One that runs out of steps may have up to 50 meV left. The size correction (after Kumagai and Oba) uses a static permittivity of 12.1 to 19.3 by axis. Of three sites it is on the one that is lowest at a charge of +1, by 0.50 and 0.56 eV in PBEsol. Its other charges were started only there, and on another site its levels may differ. Of the seven sites that O has, only three were calculated.", "The defect's levels aren't settled, since at a charge of −1 a run didn't finish or didn't settle.", "The study goes on without counting those runs of the defect, so none of the numbers below is settled. As the Fermi level rises through the gap, the defect's charge goes from +1 to 0, then −1. (+1/0) lies 1.49 eV above the valence-band top and 2.54 eV below the conduction-band bottom. (0/−1) lies 1.92 eV above the valence-band top and 2.11 eV below the conduction-band bottom. A missing state could only deepen the donor level.", "At a charge of +1, it has 1 Pt at 2.23 Å and 5 Sr at 2.49 to 3.05 Å, where O had 1 Pt at 2.09 Å and 5 Sr at 2.43 to 2.92 Å. At a charge of 0, with one unpaired electron and 89% of the atoms' spin on one Pt and one O, it has 4 Sr at 2.41 to 2.97 Å and 1 Pt at 2.74 Å, where O had 1 Pt at 2.09 Å and 5 Sr at 2.43 to 2.92 Å (of which 1 Sr is now 3.29 Å away), and lies 0.6 Å off the site. At a charge of −1, it has 4 Sr at 2.38 to 2.58 Å, 2 O at 2.82 to 2.87 Å and 1 Pt at 2.87 Å, where O had 1 Pt at 2.09 Å and 5 Sr at 2.43 to 2.92 Å (of which 1 Sr is now 3.85 Å away), and lies 1.0 Å off the site.", "Formation energy, not settled: 1.20 eV with the Fermi level in mid-gap (−0.19 eV at the valence-band top and −0.81 eV at the conduction-band bottom), under the conditions of growth that favour the defect most, with chemical potentials, counted from the elements at 0 K, of −4.28 eV for F and −1.78 eV for O, in equilibrium with elemental Pt, solid Sr₄PtO₆ from the Materials Project, solid SrF₂ from the Materials Project and solid SrO from the Materials Project. Where the energy is below zero, the defect would form until it had moved the Fermi level. These energies put the crystal 3 meV per atom above its competing phases of other formulas, which is within the functional's error, so it is taken as level with them, which narrows the chemical potentials' range or fixes them.", "At a charge of 0 the defect can capture an electron from the conduction-band bottom, which frees 2.11 eV. Its luminescence isn't settled, since its levels aren't, so these numbers are only for information. The atoms then move, by 5.4 amu^½ Å in mass-weighted distance, and give 1.49 eV to phonons, so the emission peaks at 0.62 eV. Of that relaxation, 0.34 eV is the correction for the cell's size, mostly for the ions' polarisation beyond it. The motion and its forces are only those within the cell. By the forces that set off that motion, the phonons' mean energy is 43 meV, and so the Huang–Rhys factor is 35. That makes the band 0.59 eV wide at half its height in the cold, and 0.72 eV at 300 K. The two states' parabolas cross 0.07 eV up, which is the classical barrier to capture without light. Any error in HSE06's gap passes into these energies.", "At a charge of −1 at least one starting structure didn't settle, or rearranged the whole cell, and is left out."]}, "run_times": {"this_property": ["Our DFT code, r²SCAN single point (25 atoms, 24 k-points): 17 s on 4 vCPUs (AMD EPYC).", "Our DFT code, HSE06 single point with band energies (25 atoms, 36 k-points, bands at 3 k-points): 3.5 min on 16 vCPUs (AMD EPYC).", "Our DFT code, r²SCAN single point with band energies (25 atoms, 48 k-points, bands at 4 k-points): 38 s on 4 vCPUs (AMD EPYC).", "Our DFT code, r²SCAN DFPT Γ-point phonons, permittivity and Born charges with their ground state (25 atoms, 48 k-points, further k-points of its own for the field's response): 2.1 min on 16 vCPUs (AMD EPYC).", "pydefect, finite-size charge corrections, 13 runs: 2 to 3 s each on 4 vCPUs, summing to 30 s.", "Its runs, timed or not, include those on the perfect crystal, and any on an element, but not those behind its hull of competing phases."]}}